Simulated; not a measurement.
{"formula": "Mn3Cr4CmO12", "space_group": "Im-3", "property": "effective masses", "method": {"name": "r²SCAN+U without spin–orbit coupling or phonons, as the bare bands' conductivity masses, averaged over each edge's carriers at 300 K", "program": "The DFT code and BoltzTraP2 26.3.1"}, "notes": ["The distance to the next band is the least at one k-point, among the states within 0.1 eV of the edge.", "A density-of-states mass is that of one band with both spins which would hold as many carriers.", "The moments are held in their order, which a real crystal may have lost at 300 K. Another order, even of nearly the same energy, can halve or double a heavy mass.", "These masses can depend strongly on the U, and with the same U two codes differed by a quarter in one of our tests. Real carriers in such a crystal may hop as small polarons, which are left out.", "In reality an actinide's 5f bands are much changed by spin–orbit coupling and by correlation, which are left out, so the figures for any edge that is made of them are only a rough guide.", "The remaining notes are on the crystal's structure and ground state.", "Nearly all the compounds of Cm from which the hull is built are copies of like elements' compounds, so a missing competing phase is likelier than usual.", "In our tests on oxides, the gap in r²SCAN with a U missed measured ones by 0.5 eV on average, and was about as often too wide as too narrow.", "r²SCAN+U can choose the wrong magnetic order, or give one to a crystal that really has none."], "caution": "Some of these results are doubtful; see the notes after them.", "structure": {"cell": {"a": 7.4}, "sites": [["Mn", "6b", 0, 0.5, 0.5], ["Cr", "8c", 0.25, 0.25, 0.25], ["Cm", "2a", 0, 0, 0], ["O", "24g", 0, 0.1754, 0.3073]], "relaxed_in": "r²SCAN+U (U = 1.7 eV on Mn and 1 eV on Cr)", "starting_structure": "a guess, made by putting other elements into another crystal's structure, with its cell estimated from like compounds, by learned potentials and a fit to DFT's volumes"}, "values": {"electron_mass_mₑ": 4.6, "electron_density_of_states_mass_mₑ": 8.8, "effective_density_of_conduction_states_at_300_K_per_cm3": 6.6e+20, "conduction_bottom_at": "Γ", "distance_to_the_next_conduction_band_of_its_spin_eV": 0.0, "distance_to_the_conduction_bottom_of_the_other_spin_eV": 0.91, "hole_mass_mₑ": 5.5, "hole_density_of_states_mass_mₑ": 3.1, "effective_density_of_valence_states_at_300_K_per_cm3": 1.4e+20, "valence_top_at": "Γ", "distance_to_the_next_valence_band_of_its_spin_eV": 0.06, "distance_to_the_valence_top_of_the_other_spin_eV": 0.94}, "ground_state": {"method": "r²SCAN+U", "program": "dft", "energy_above_hull_meV_per_atom": 2, "magnetic_order": "ferrimagnetic"}, "notes_on_the_results": {"notes": ["Three bands of one spin meet at the conduction bottom, to within 5 meV.", "The gap of these bands, 1.55 eV, is well under HSE06's, 3.13, so their edges may be other states than the real ones, or have other shapes."], "on_the_method": {"known_error": "We have no test on magnets or on bands as narrow as its electrons' and holes', whose masses depend strongly on the functional and the U, and whose real carriers often hop as small polarons."}}, "run_times": {"this_property": ["r²SCAN+U single point with band energies, 5 runs (20 atoms, 6×6×6 k-mesh, spin-polarised): from 16 s (bands at 23 k-points) to 66 s (bands at 320 k-points) on 16 vCPUs, summing to 4.0 min.", "BoltzTraP2, band interpolation and Boltzmann transport (20 atoms, 9 bands, 303 irreducible k-points): 5 s on 4 vCPUs (AMD EPYC).", "Together these used 65 vCPU-minutes."]}}